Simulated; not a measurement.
{"formula": "Ca2Zn7In", "space_group": "P-4m2", "property": "relaxed structure and formation energy", "method": {"name": "r²SCAN", "program": "dft", "known_error": "On alloys and other crystals with few anions or none in our tests, it missed measured formation enthalpies by 0.05 eV per atom and volumes by 1.5% on average. Its competing phases and elements may have used any of our builds. Put on one zero, their energies agreed within 0.13 meV per atom in nine of ten, but about one magnetic run in fifty ended in another state."}, "notes": ["A learned potential took the relaxation's first steps, and DFT finished it. No distortion of lower symmetry was looked for, except any that an order of spins or orbitals brings, so the crystal may be unstable against one.", "The hull is built from a list of measured and predicted phases of these elements, in the same method. Most of those were relaxed by a learned potential and then loosely by DFT, which in a few left the potential's cell as it was.", "The states at the Fermi level are averaged over about 0.1 eV.", "A label such as Zn1 counts that element's sites, in the structure's order.", "The formation energy is relative to fcc Ca, hcp Zn and tetragonal In.", "Our list of phases has no other structure of this formula, so none was compared."], "values": {"formation_energy_eV_per_atom": -0.269, "energy_above_hull_meV_per_atom": 48, "cohesive_energy_eV_per_atom": 1.96, "band_gap_eV": 0.0, "states_at_fermi_level_per_eV_per_atom": 0.42, "unenhanced_sommerfeld_coefficient_mJ_per_K2_per_mol_of_atoms": 0.98, "density_g_per_cm3": 5.56, "volume_Å3_per_atom": 19.48, "magnetic_order": "none", "dimensions_of_bonding": 3, "is_polar": false, "nearest_neighbours_Å": {"Zn–Zn": 2.45, "Zn–In": 2.67, "Ca–Zn": 3.23}, "neighbours": {"Ca": "14 Zn (8 at 3.23, 4 at 3.35 and 2 at 3.54 Å) and 2 In at 3.54 Å", "Zn1 and Zn2": "8 Zn (4 at 2.52 and 4 at 2.99 Å) and 4 Ca at 3.35 Å [distorted cuboctahedron]", "Zn3": "4 Zn at 2.67 Å, 4 In at 2.99 Å and 4 Ca at 3.54 Å [distorted cuboctahedron]", "Zn4": "3 Zn (1 at 2.45 and 2 at 2.67 Å), 2 In at 2.67 Å and 4 Ca at 3.23 Å", "Zn5": "5 Zn (1 at 2.45 and 4 at 2.52 Å) and 4 Ca at 3.23 Å", "In": "8 Zn (4 at 2.67 and 4 at 2.99 Å) and 4 Ca at 3.54 Å [distorted cuboctahedron]"}, "lowest_mixture_of_other_formulas": [{"formula": "CaZn5", "space_group": "P6/mmm", "share_of_atoms": 0.8, "formation_energy_eV_per_atom": -0.263, "structure_is_from": "the Materials Project"}, {"formula": "CaIn2", "space_group": "P6_3/mmc", "share_of_atoms": 0.1, "formation_energy_eV_per_atom": -0.594, "structure_is_from": "the Materials Project"}, {"formula": "CaZnIn", "space_group": "Pnma", "share_of_atoms": 0.1, "formation_energy_eV_per_atom": -0.47, "structure_is_from": "OQMD"}], "energy_above_that_mixture_meV_per_atom": 48}, "structure": {"cell": {"a": 4.231, "c": 10.879}, "sites": [["Ca", "2g", 0, 0.5, 0.2389], ["Zn", "1a", 0, 0, 0], ["Zn", "1b", 0.5, 0.5, 0], ["Zn", "1c", 0.5, 0.5, 0.5], ["Zn", "2g", 0, 0.5, 0.6492], ["Zn", "2g", 0, 0.5, 0.8741], ["In", "1d", 0, 0, 0.5]], "relaxed_in": "r²SCAN", "before_relaxation": {"source": "a calculated one from the Alexandria database", "space_group": "P-4m2", "cell": {"a": 4.229, "c": 11.245}, "sites": [["Ca", "2g", 0, 0.5, 0.2418], ["Zn", "1a", 0, 0, 0], ["Zn", "1b", 0.5, 0.5, 0], ["Zn", "1c", 0.5, 0.5, 0.5], ["Zn", "2g", 0, 0.5, 0.6491], ["Zn", "2g", 0, 0.5, 0.8683], ["In", "1d", 0, 0, 0.5]]}}, "notes_on_the_results": {"notes": ["No lower state came from starting with parallel spins."]}, "run_times": {"relaxation_and_ground_state": ["The learned potential PET-MAD, first guess at the structure, which DFT may not use (10 atoms): 12 s on 4 vCPUs (AMD EPYC).", "r²SCAN single point, 5 runs (10 atoms): from 13 s (196 k-points, light settings) to 25 s (432 k-points) on 4 vCPUs (AMD EPYC), summing to 99 s.", "r²SCAN relaxation (10 atoms, 196 k-points, 5 steps): 24 s on 4 vCPUs (AMD EPYC).", "r²SCAN single point with band energies (10 atoms, 256 k-points, bands at 115 k-points): 16 s on 16 vCPUs (AMD EPYC).", "Together these used 13 vCPU-minutes."]}}